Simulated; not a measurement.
{"formula": "CsBa2Cr2F11", "space_group": "I4/mmm", "property": "Raman spectrum", "method": {"name": "harmonic modes at Γ, from force constants by displacements in r²SCAN+U, and Raman tensors by perturbation theory in PBEsol, with Placzek's formula for a powder's areas at 532 nm and 300 K, off resonance", "program": "The DFT code, with our own scripts for the modes, their symmetries and their areas", "known_error": "In our tests on 11 magnets with a gap, ten of them with a U, half of 62 measured Raman lines were met within 1.2%, and nine in ten within 3.8%."}, "notes": ["Strongest means of largest area. Widths aren't calculated, and a narrow line may stand taller.", "At third order the DFT code takes a magnet only in a GGA without a U, whose gap is usually far too narrow, and the response may then be several times too large. So the lines' areas, the permittivity and any longitudinal frequency are unsettled, and nothing that rests on them counts as a value.", "Only a few kinds of bond are examined in naming a mode's motion, so it may also stretch others.", "Scattering by magnons is left out.", "The remaining notes are on the crystal's structure and ground state.", "In our tests on five chlorides and bromides, the gap in r²SCAN with a U was up to 1.5 eV too narrow. We have tested no fluoride, whose gap may be several eV too narrow.", "r²SCAN+U can choose the wrong magnetic order, or give one to a crystal that really has none."], "caution": "Some of these results are doubtful; see the notes after them.", "structure": {"cell": {"a": 6.022, "c": 15.205}, "sites": [["Cs", "2a", 0, 0, 0], ["Ba", "4d", 0, 0.5, 0.25], ["Cr", "4e", 0, 0, 0.3736], ["F", "2b", 0, 0, 0.5], ["F", "4e", 0, 0, 0.2486], ["F", "16m", 0.2238, 0.2238, 0.3654]], "relaxed_in": "r²SCAN+U (U = 1 eV on Cr)", "starting_structure": "a measured one from the Crystallography Open Database"}, "values": {"lines_allowed_by_symmetry": 14, "strongest_line_cm-1": null, "strongest_line_percent_of_area": null, "strongest_line_efficiency_1e-9_per_cm_per_sr": null, "total_efficiency_1e-9_per_cm_per_sr": null, "lines": [{"frequency_cm-1": 74, "symmetry": "Eg", "area_percent_of_strongest": null, "kinetic_energy_and_motion": "F 54%, Ba 45%"}, {"frequency_cm-1": 87, "symmetry": "B1g", "area_percent_of_strongest": null, "kinetic_energy_and_motion": "Ba 100%"}, {"frequency_cm-1": 105, "symmetry": "Eg", "area_percent_of_strongest": null, "kinetic_energy_and_motion": "F 42%, Ba 34%, Cr 24%; turns Cr₂F₁₁ groups"}, {"frequency_cm-1": 162, "symmetry": "Eg", "area_percent_of_strongest": null, "kinetic_energy_and_motion": "F 70%, Ba 20%; bends Cr₂F₁₁ groups"}, {"frequency_cm-1": 209, "symmetry": "A1g", "area_percent_of_strongest": null, "kinetic_energy_and_motion": "F 70%, Cr 30%; bends Cr₂F₁₁ groups"}, {"frequency_cm-1": 227, "symmetry": "B2g", "area_percent_of_strongest": null, "kinetic_energy_and_motion": "F 100%; bends Cr₂F₁₁ groups"}, {"frequency_cm-1": 255, "symmetry": "Eg", "area_percent_of_strongest": null, "kinetic_energy_and_motion": "F 95%; bends Cr₂F₁₁ groups"}, {"frequency_cm-1": 266, "symmetry": "B1g", "area_percent_of_strongest": null, "kinetic_energy_and_motion": "F 100%; bends Cr₂F₁₁ groups"}, {"frequency_cm-1": 298, "symmetry": "Eg", "area_percent_of_strongest": null, "kinetic_energy_and_motion": "F 86%; bends Cr₂F₁₁ groups"}, {"frequency_cm-1": 354, "symmetry": "A1g", "area_percent_of_strongest": null, "kinetic_energy_and_motion": "F 76%, Cr 24%; stretches Cr–F"}, {"frequency_cm-1": 438, "symmetry": "B2g", "area_percent_of_strongest": null, "kinetic_energy_and_motion": "F 100%; stretches Cr–F antisymmetrically"}, {"frequency_cm-1": 479, "symmetry": "A1g", "area_percent_of_strongest": null, "kinetic_energy_and_motion": "F 81%, Cr 19%; stretches Cr–F"}, {"frequency_cm-1": 530, "symmetry": "Eg", "area_percent_of_strongest": null, "kinetic_energy_and_motion": "F 52%, Cr 47%; stretches Cr–F antisymmetrically"}, {"frequency_cm-1": 570, "symmetry": "A1g", "area_percent_of_strongest": null, "kinetic_energy_and_motion": "F 73%, Cr 27%; stretches Cr–F"}], "optical_modes_by_where_symmetry_allows_them": {"Raman": "4A1g + 2B1g + 2B2g + 6Eg", "infrared": "6A2u + 7Eu", "neither Raman nor infrared": "A1u + A2g + 2B1u + B2u"}, "mean_electronic_permittivity_in_PBEsol": null}, "ground_state": {"method": "r²SCAN+U", "program": "dft", "energy_above_hull_meV_per_atom": 0, "magnetic_order": "antiferromagnetic"}, "notes_on_the_results": {"notes": ["By the unsettled areas, the line of largest area, at 570 cm⁻¹ and of symmetry A1g, has an efficiency of 35.9 × 10⁻⁹ per cm and steradian, and 26% of the area of all the lines. Together, they have 138 × 10⁻⁹ per cm and steradian.", "In the vibration at 570 cm⁻¹, with the largest move of an atom taken as 0.1 Å, the first-order changes of length include −0.05 to +0.15 Å for Cr–F (1.90 to 1.92 Å long, and changing most at 1.90) and −0.02 Å for Cs–F (3.12 Å long).", "For the three strongest lines by the unsettled areas, the sites with at least 15% of the kinetic energy are: F2 (43%), F3 (31%) and Cr (27%) in the A1g line at 570 cm⁻¹; F3 (64%) and Ba (20%) in the Eg line at 162 cm⁻¹; F3 (54%) and F2 (31%) in the Eg line at 298 cm⁻¹. An element's sites are numbered in the structure's order.", "With a least direct gap of only 2.28 eV in PBEsol, the Raman strengths are rough, and in our test a gap of 1.2 eV gave ZnO the wrong strongest line. They grow fast as a gap narrows, so any error in the gap shows in them, and a laser of 2.33 eV that is near the real gap, or above it, gives other strengths, by resonance.", "In its harmonic spectrum, by frozen waves, a mode at Γ or on the zone's boundary is too soft, beside the calculation's noise, to be sure of its frequency or that it's real."]}, "run_times": {"this_property": ["r²SCAN+U finite-difference Γ-point phonons with their ground state (16 atoms, 32 k-points, spin-polarised): 2.0 min on 16 vCPUs (AMD EPYC).", "PBEsol single point, 3 runs (16 atoms, spin-polarised): from 22 s (32 k-points) to 44 s (147 k-points) on 4 vCPUs (Intel Xeon), summing to 91 s.", "PBEsol DFPT Raman tensors and χ⁽²⁾ with their ground state (16 atoms, 4×4×4 k-mesh, 4×4×4 k-mesh for the field's response in a reduced basis, spin-polarised): 9.2 min on 16 vCPUs (AMD EPYC).", "PBEsol single point with band energies (16 atoms, 147 k-points, bands at 41 k-points, spin-polarised): 28 s on 16 vCPUs (Intel Xeon).", "PBEsol single point with band energies (16 atoms, 147 k-points, bands at 19 k-points, spin-polarised): 90 s on 4 vCPUs (Intel Xeon).", "Together these used 3.3 vCPU-hours."]}}